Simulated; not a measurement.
{"formula": "NaRhTe2", "space_group": "P-3m1", "property": "band gap", "method": {"name": "HSE06, without phonons or spin–orbit coupling, but for the values that name the coupling", "program": "dft", "known_error": "In our tests on 13 compounds of Ru, Rh or Os without moments, to which it gave under 2.3 eV, HSE06's gap was always wider than the measured one, by 0.35 eV on average."}, "notes": ["HSE06's band edges were sought on its k-mesh, at points where the ground state's bands lie at or near their edges, and where its own levels pointed to a narrower gap. So a place that symmetry doesn't fix is usually taken from those bands, and is only rough.", "The change that spin–orbit coupling makes to the gap is from HSE06 made self-consistent with it.", "Coordinates of k are in the reciprocal axes of the conventional cell."], "values": {"band_gap_eV": 0.72, "gap_type": "indirect", "valence_top_at": "near k = (0.12, 0.1, 0)", "conduction_bottom_at": "near k = (0.27, 0, 0.31)", "least_direct_gap_eV": 1.13, "least_direct_gap_at": "near k = (0.24, 0, 0.24)", "band_gap_with_spin_orbit_eV": 0.48, "least_direct_gap_with_spin_orbit_eV": 1.02}, "structure": {"cell": {"a": 4.049, "c": 6.96}, "sites": [["Na", "1a", 0, 0, 0], ["Rh", "1b", 0, 0, 0.5], ["Te", "2d", "1/3", "2/3", 0.3105]], "relaxed_in": "r²SCAN+rVV10", "starting_structure": "a calculated one from the Alexandria database"}, "ground_state": {"method": "r²SCAN+rVV10", "program": "dft", "energy_above_hull_meV_per_atom": 10, "band_gap_eV": 0.43, "band_gap_with_spin_orbit_eV": 0.23, "magnetic_order": "none"}, "run_times": {"this_property": ["HSE06 single point with band energies, 2 runs (4 atoms): 8 s (196 k-points, bands at 6 k-points) and 10 s (48 k-points, bands at 3 k-points) on 16 vCPUs.", "HSE06 single point (4 atoms, 196 k-points): 8 s on 16 vCPUs (Intel Xeon 6975P-C).", "HSE06+SOC single point with band energies (4 atoms, 48 k-points, bands at 3 k-points): 38 s on 16 vCPUs (Intel Xeon).", "Together these used 17 vCPU-minutes."]}}